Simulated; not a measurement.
{"formula": "Sr2Au3Ge", "space_group": "Pmm2", "property": "Bader charges", "method": {"name": "r²SCAN, with Bader's analysis of the density", "program": "our DFT code", "known_error": "In our tests on over 100 crystals, our DFT code's and VASP's mean charges of an element differed by 0.01 e in the median, and by about 0.3 e at most, in perchlorates, where our DFT code's match a calculation with all the electrons."}, "notes": ["Sites are numbered by element in the order of the structure's list, and are given only where an element's atoms differ by 0.05 e or more.", "A Bader charge is not an oxidation state: in a salt it's usually smaller, and in an alloy it also counts how the atoms share the space.", "Our own script averages the atoms' charges, and gives any maximum of the density on a bond between two like atoms of a non-metal or metalloid to those atoms.", "Electrons between the atoms, as in an electride, count as an atom's unless the density has a maximum there.", "The values leave out spin–orbit coupling."], "values": {"mean_charges_e": {"Sr": 1.45, "Au": -0.86, "Ge": -0.32}, "charges_of_unlike_sites_e": {"Au1": -0.8, "Au2": -0.9, "Au3": -0.88}, "mean_basin_volumes_Å3": {"Sr": 18.7, "Au": 29.3, "Ge": 24.7}}, "structure": {"cell": {"a": 4.033, "b": 4.649, "c": 8.009}, "sites": [["Sr", "1a", 0, 0, 0], ["Sr", "1b", 0, 0.5, 0.4834], ["Au", "1c", 0.5, 0, 0.3307], ["Au", "1c", 0.5, 0, 0.6818], ["Au", "1d", 0.5, 0.5, 0.1375], ["Ge", "1d", 0.5, 0.5, 0.8127]], "relaxed_in": "r²SCAN", "starting_structure": "a calculated one from the Alexandria database"}, "ground_state": {"method": "r²SCAN", "program": "our DFT code", "energy_above_hull_meV_per_atom": 25, "magnetic_order": "none"}, "run_times": {"this_property": ["Our DFT code, r²SCAN single point with Bader charges (6 atoms, 576 k-points): 40 s on 4 vCPUs (AMD EPYC)."]}}